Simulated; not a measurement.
{"formula": "MnSn2S3", "space_group": "Pnma", "property": "magnetic ground state among collinear orders", "method": {"name": "r²SCAN+rVV10", "program": "dft", "known_error": "On insulators without a U in our tests, it told rightly whether a magnet has a net moment or is an antiferromagnet in 124 of 135, missed measured ordered moments by 0.4 μB on average, and gave an order to 9 of 22 that really have none. Its competing phases and elements may have used any of our builds. Put on one zero, their energies agreed within 0.13 meV per atom in nine of ten, but about one magnetic run in fifty ended in another state."}, "notes": ["The moments are spins alone, and a site's is that within a sphere whose radius is about 0.4 of its atom's shortest bond.", "A label such as S2 counts that element's sites, in the structure's order.", "The values with spin–orbit coupling rest on a further run, with no atom moved and the spins started along c. All the others leave it out.", "Without a U, the gap in r²SCAN+rVV10 of a compound with moments on an open d shell can be several times too narrow."], "caution": "Some of these results are doubtful; see the notes after them.", "structure": {"cell": {"a": 8.435, "b": 4.016, "c": 17.006}, "sites": [["Mn", "4c", 0.1282, 0.25, 0.1301], ["Sn", "4c", 0.0689, 0.25, 0.7364], ["Sn", "4c", 0.1949, 0.25, 0.456], ["S", "4c", 0.02, 0.25, 0.8903], ["S", "4c", 0.1462, 0.25, 0.2716], ["S", "4c", 0.3704, 0.25, 0.0579]], "relaxed_in": "r²SCAN+rVV10", "starting_structure": "a calculated one from the Alexandria database"}, "values": {"magnetic_order": "antiferromagnetic", "kind_of_order_is_decided_in_this_method": true, "net_moment_μB_per_formula_unit": 0.0, "site_moments_μB": {"Mn": [4.07, -4.07], "S2": [0.04, -0.04]}, "with_spin_orbit": {"sizes_of_spin_moments_μB": {"Mn": 4.07}}, "without_it_on_the_same_k_points": {"sizes_of_spin_moments_μB": {"Mn": 4.07}}, "list_of_orders": [{"order": "the ground state's order (spins opposed in all of the Mn–Mn pairs at 4.06 Å, half at 5.33 Å and none at 5.85 Å)", "energy_meV_per_magnetic_atom": -70}, {"order": "spins opposed in all of the Mn–Mn pairs at 4.06 Å, half at 5.33 Å and all at 5.85 Å", "energy_meV_per_magnetic_atom": -65}, {"order": "spins opposed in all of the Mn–Mn pairs at 4.06 Å, half at 5.33 Å and half at 5.85 Å", "energy_meV_per_magnetic_atom": -65}, {"order": "spins opposed in none of the Mn–Mn pairs at 4.06 Å, all at 5.33 Å and all at 5.85 Å", "energy_meV_per_magnetic_atom": -16.1}, {"order": "parallel spins", "energy_meV_per_magnetic_atom": 0}]}, "ground_state": {"method": "r²SCAN+rVV10", "program": "dft", "energy_above_hull_meV_per_atom": 105}, "notes_on_the_results": {"notes": ["By their coarse meshes of k-points, the list's energies can be several meV off.", "Spins are opposed in all of the Mn–Mn pairs at 4.02 Å and in half at 5.32 Å. The spins form (010) layers 2.0 Å apart, two up and two down.", "This is the lowest state found from ten collinear starts. The list's distances and energies, per Mn, are from rougher runs with fewer k-points, on the structure relaxed from parallel spins. With the two compared states relaxed and with the full k-points, this state lies 76 meV per Mn below parallel spins. The list leaves out further states, from −11.7 up."]}}